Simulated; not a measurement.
{"formula": "SrAg9Al2", "space_group": "I4_1/amd", "property": "orbital make-up of the electronic states", "method": {"name": "r²SCAN, with Löwdin's projections of the states", "program": "our DFT code", "known_error": "In our tests on 61 crystals, our DFT code and VASP agreed within 0.05 eV on a centre and 1 point on a share nine times in ten, but another choice of orbitals often changes a share by 10 to 60% of itself, and typically moves a centre by 0.1 eV, or by 0.3 for an early metal's d and 0.7 for a metal's p."}, "notes": ["Our DFT code projects the states on free atoms' orbitals, made orthogonal by Löwdin's method, and our own script averages over energy, so counts and shares are approximate.", "A shell's centre is the mean energy of the middle 80% of its filled states, over all its element's atoms, and its marks are the means around their 10% and 90% points. Its count includes its share of the bonds, so a formally empty shell has one too.", "Energies are from the Fermi level, and states are counted down to −12 eV, or −17 for Al 3p. A shell may have gaps between its marks, so its centre is a mean and needn't be a level. Weight in a distant band can pull a mark far out, and the centre too.", "Densities of states are of both spins, and are converged to about 5%, except beside narrow peaks and in dips. Those at the Fermi level are averaged over about 0.1 eV, so beside a steep edge they take in its tail.", "The empty d shell of Sr is projected on for the shares, and not for the counts.", "The d shell of Sr is wide enough to take in part of the neighbours' states, so its weight at the Fermi level can be too high."], "caution": "Some of these results are doubtful; see the notes after them.", "structure": {"origin_choice": 2, "cell": {"a": 11.254, "c": 7.243}, "sites": [["Sr", "4a", 0, 0.75, 0.125], ["Ag", "4b", 0, 0.25, 0.375], ["Ag", "32i", 0.1221, 0.0461, 0.1869], ["Al", "8d", 0, 0, 0.5]], "relaxed_in": "r²SCAN", "starting_structure": "a calculated one from the Alexandria database"}, "values": {"filled_shells": {"Ag 4d": {"electrons_per_atom": 9.8, "centre_eV": -5.11, "lower_mark_eV": -6.3, "upper_mark_eV": -3.9}, "Al 3p": {"electrons_per_atom": 2.7, "centre_eV": -3.22, "lower_mark_eV": -6.5, "upper_mark_eV": -0.4}}, "states_at_the_fermi_level_per_eV_per_atom": 0.34, "mean_states_per_eV_per_atom_in_ranges_from_the_fermi_level": {"−1.5 to 0 eV": 0.31, "−0.3 to 0 eV": 0.36, "0 to 0.3 eV": 0.38, "0 to 1.5 eV": 0.34}, "shares_at_the_fermi_level_percent": {"Al 3p": 32, "Sr 4d": 13, "Ag 4d": 12, "the rest": 43}, "states_at_the_fermi_level_per_eV_per_atom_of_its_element": {"Sr 4d": 0.54, "Ag 4d": 0.052, "Al 3p": 0.66}}, "ground_state": {"method": "r²SCAN", "program": "our DFT code", "energy_above_hull_meV_per_atom": 19, "magnetic_order": "none"}, "notes_on_the_results": {"notes": ["Within 1.5 eV of the Fermi level the density of states, per eV and atom and averaged over about 0.1 eV, is highest (0.45) at +0.65 eV. Within 1.5 eV of the Fermi level it is lowest (0.20) at +1.30 eV.", "The rest of the states lies in shells that aren't named, such as most elements' outer s, or in no orbital, as between the atoms. At the Fermi level it is so large that the named shells are a poor description. Most metals' empty p shells aren't projected on, so their neighbours' counts and shares take in part of that weight."]}, "run_times": {"this_property": ["Our DFT code, r²SCAN single point with density of states, 2 runs (24 atoms, 6×6×6 k-mesh, 11×11×11 k-mesh for the density of states): 2.3 to 4.1 min each on 16 vCPUs (Intel Xeon).", "Of these, the runs added for the analysis of the shells (methods run: r²SCAN) used 65 vCPU-minutes.", "Of these, the runs added for the analysis of the Fermi level (methods run: r²SCAN) used 37 vCPU-minutes.", "A calculation may also rest on runs that weren't added for it."]}}